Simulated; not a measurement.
{"material": "amorphous SiO₂/largely crystalline HfO₂ with an oxide layer of 75% Ba and 25% La", "family": "dipole layers between amorphous silica and largely crystalline hafnia", "design": {"dopant": "Ba", "codopant": "La", "share": 25}, "added_cations_1e14_per_cm2": {"Ba": 5.44, "La": 1.81}, "method": "Learned potentials made this structure. NEP89 quenched the two films, and PET-MAD relaxed them, and then, with every mass set to 25 u, melted the middle of the stack at 5000 K, held it at 3200 K for 4.5 ps, cooled it to 1400 K in 9 ps and then to 100 K, and relaxed it. r²SCAN at 500 eV (PAW, Γ point, dipole correction) then relaxed it for up to 12 steps, towards 0.12 eV/Å. Atoms tagged 0 stayed where the potentials put them, and those tagged 2 moved as one body. The undoped stacks' and crystalline oxides' values were calculated beforehand in the DFT code, with the same PAW files. A threshold shift is the vacuum step of a blank, which is the same stack with a layer of HfO₂, less this stack's.", "check_against_measurements": "This method missed its check: for six elements, differences between mean shifts were 0.32 V off, where 0.25 was allowed and predicting no change gives 0.44. That supports a large change's direction, and not its size. The other quantities are unchecked. No measured shift was compared for Ba.", "limits": "There is no silicon channel, gate metal or fixed charge, and the layer was put at the interface by hand. The potentials have no explicit long-range electrostatics. PET-MAD's energies favour large dipoles more than r²SCAN's do, so it probably exaggerates differences between layers. The slab's free faces can set its gap. The melt's height is fixed by an assumed volume for each oxide, which the added thickness mostly repeats.", "note": "This is one small glass. Its step scatters from glass to glass by 0.6 to 1.2 V, depending on the layer, so only the mean of many is a prediction. A state's shares are as the DFT code divides it among the atoms, and another division would give other shares.", "zero_of_the_shifts": "The blank only adds HfO₂ to HfO₂, which should shift nothing, yet its vacuum step lies 0.26 ± 0.05 V from that of the stack with no layer, for an unknown cause. So the zero of these shifts is unsure by about that much, and those from the blank were mostly more negative than the measured ones.", "threshold_shift_of_all_cells_V": {"mean": -1.266, "standard_error": 0.076, "cells": 128, "mean_from_the_stack_with_no_layer": -1.001}, "r2SCAN": {"vacuum_step_hafnia_less_silica_eV": -1.01, "slab_gap_eV": 4.154, "highest_filled_state_shares": {"O": 0.96, "Si": 0.0, "Hf": 0.04, "Ba": 0.0, "La": 0.0}, "lowest_empty_state_shares": {"O": 0.54, "Si": 0.01, "Hf": 0.16, "Ba": 0.28, "La": 0.01}, "threshold_shift_V": -0.989, "largest_force_left_eV_per_angstrom": 0.074, "dopants": {"Ba": {"effective_coordination_number": 5.35, "oxygen_bond_angstrom": 2.679, "share_of_its_oxygens_on_Si": 0.37, "share_of_its_oxygens_on_Hf": 0.67}, "La": {"effective_coordination_number": 5.19, "oxygen_bond_angstrom": 2.395, "share_of_its_oxygens_on_Si": 0.7, "share_of_its_oxygens_on_Hf": 0.3}}, "Si_O_Si_bridges": 42, "oxygens_on_one_Si": 12, "O_O_bonds": 0}, "HSE06_on_that_structure": {"vacuum_step_hafnia_less_silica_eV": -1.115, "slab_gap_eV": 5.103}, "structure_from_the_learned_potentials": {"cell_angstrom": [10.5, 10.5, 30.0], "elements": "O O O O Si O O Si O O O Si O O Si O O Si O O O O O O O O O O Si O Si O Si O O Si O Si O O O O Si O Si O O Si O O Si Si Si O O Si O O O O O Si Si O Si Si O Si Si Si O O O O O O O O O O O Hf Hf O Hf Hf O O O O O O O O O O O O O Hf O Hf O Hf O O O Hf O O O O Hf O O O O O Hf O Hf O Hf Hf Hf Hf Hf Hf Hf Hf O O O Hf Hf O O Hf O O O Hf O Hf O O O Ba Ba Ba O La O La O Ba O O O Ba Ba", "tags": "10111101010011110011001101001001100010001001010101010111000000010100100111211111222121211122212122222212121112221111221211211111212212222222111211111111111111111", "positions_angstrom": [[0.347, 0.346, 16.099], [8.316, 8.392, 5.652], [4.841, 5.129, 12.565], [1.63, 1.36, 14.06], [3.248, 1.602, 14.187], [10.168, 2.874, 12.256], [6.318, 6.711, 5.474], [4.795, 1.996, 11.712], [1.421, 1.264, 5.728], [5.856, 8.913, 10.337], [6.534, 1.057, 6.152], [5.37, 5.598, 6.165], [3.612, 9.994, 10.266], [4.094, 5.448, 10.044], [7.156, 8.7, 11.301], [1.09, 1.896, 10.136], [9.181, 1.003, 5.794], [1.27, 0.757, 9.024], [7.101, 9.708, 12.52], [9.186, 1.016, 10.79], [0.269, 9.429, 5.928], [5.67, 9.144, 5.96], [7.413, 7.216, 11.937], [3.184, 7.626, 8.95], [2.613, 5.385, 7.768], [2.282, 4.952, 12.159], [7.86, 4.992, 8.33], [8.038, 2.604, 7.51], [3.669, 4.717, 11.438], [3.978, 0.631, 5.928], [2.709, 4.539, 6.384], [9.095, 5.968, 10.463], [2.611, 8.722, 10.027], [3.137, 3.019, 6.682], [5.168, 0.045, 8.226], [8.206, 8.943, 8.552], [1.284, 9.672, 9.604], [0.126, 0.5, 6.311], [1.202, 4.577, 5.792], [2.591, 0.856, 8.098], [3.844, 1.138, 12.688], [9.595, 8.329, 7.974], [6.825, 8.054, 6.235], [5.96, 2.691, 12.667], [2.78, 1.459, 6.597], [5.593, 1.071, 10.65], [8.992, 4.563, 5.99], [8.469, 5.952, 11.997], [10.44, 6.802, 6.0], [6.005, 4.434, 14.718], [10.389, 5.257, 6.473], [0.756, 0.036, 14.527], [3.793, 6.082, 8.609], [9.691, 6.078, 13.02], [9.478, 3.506, 9.828], [6.136, 4.279, 13.124], [3.939, 5.173, 5.496], [8.042, 10.459, 7.987], [7.034, 8.044, 7.864], [0.086, 0.824, 7.923], [4.993, 6.322, 7.566], [9.786, 8.22, 6.358], [7.77, 4.099, 6.98], [8.344, 8.862, 10.163], [9.235, 4.966, 9.199], [5.105, 10.262, 9.8], [6.305, 4.276, 6.322], [5.329, 0.082, 6.603], [10.101, 2.318, 10.729], [7.97, 1.132, 6.875], [10.423, 5.112, 8.107], [2.359, 8.078, 11.46], [0.437, 5.451, 18.192], [9.996, 4.13, 20.483], [5.806, 7.101, 24.472], [9.96, 7.045, 20.807], [4.466, 3.402, 20.909], [5.177, 8.952, 18.678], [4.544, 10.492, 20.804], [2.184, 2.172, 17.828], [8.569, 1.85, 22.71], [1.849, 8.846, 24.098], [4.435, 0.098, 22.999], [5.204, 2.551, 18.67], [9.683, 3.6, 22.999], [4.656, 4.391, 19.144], [5.847, 5.344, 22.516], [7.36, 2.975, 20.452], [2.56, 4.641, 19.38], [6.434, 5.357, 19.014], [8.248, 7.096, 24.525], [2.997, 0.097, 24.523], [3.32, 5.348, 22.711], [7.782, 8.437, 19.233], [0.556, 7.099, 24.47], [1.916, 7.489, 19.924], [5.806, 3.597, 24.474], [0.599, 8.846, 22.514], [2.997, 3.597, 24.526], [1.848, 5.347, 24.098], [8.248, 0.097, 24.523], [7.101, 8.846, 24.1], [10.364, 9.181, 18.452], [1.849, 1.845, 24.099], [1.87, 10.264, 19.96], [0.597, 5.348, 22.512], [1.569, 9.15, 14.396], [0.36, 8.837, 20.401], [4.608, 7.544, 20.756], [3.32, 1.849, 22.71], [8.571, 8.847, 22.71], [8.568, 5.348, 22.708], [1.746, 4.128, 17.291], [10.158, 1.313, 18.518], [8.276, 2.17, 14.996], [2.035, 5.329, 15.614], [8.248, 3.599, 24.526], [5.847, 1.839, 22.517], [3.398, 8.907, 19.628], [0.596, 1.838, 22.514], [1.362, 0.335, 17.881], [4.06, 4.579, 17.123], [7.1, 1.846, 24.101], [4.048, 5.126, 15.185], [6.23, 8.859, 20.392], [0.851, 5.656, 20.152], [9.304, 2.061, 16.656], [8.203, 4.296, 19.429], [4.434, 3.599, 23.003], [5.798, 1.762, 20.43], [2.997, 7.097, 24.524], [5.848, 8.845, 22.516], [3.397, 3.201, 14.425], [9.685, 0.098, 22.997], [7.1, 5.347, 24.101], [3.32, 8.847, 22.709], [0.557, 3.599, 24.468], [4.435, 7.099, 23.0], [5.807, 0.098, 24.472], [0.556, 0.098, 24.47], [7.068, 0.233, 20.186], [8.673, 10.347, 18.954], [2.647, 9.26, 17.731], [9.685, 7.098, 22.997], [7.913, 0.563, 17.285], [7.526, 4.675, 12.401], [4.013, 0.626, 15.177], [10.486, 8.551, 11.957], [6.327, 7.376, 17.177], [5.885, 1.999, 16.272], [8.325, 3.468, 17.707], [0.741, 4.173, 13.726], [3.955, 3.161, 11.024], [8.217, 1.276, 12.86], [9.933, 10.429, 13.644], [4.018, 8.857, 13.446], [9.678, 10.384, 20.858], [4.496, 6.996, 15.256], [0.324, 3.34, 16.114], [1.104, 7.641, 16.517], [1.889, 2.286, 20.48]]}, "structure_after_r2SCAN": {"cell_angstrom": [10.5, 10.5, 30.0], "elements": "O O O O Si O O Si O O O Si O O Si O O Si O O O O O O O O O O Si O Si O Si O O Si O Si O O O O Si O Si O O Si O O Si Si Si O O Si O O O O O Si Si O Si Si O Si Si Si O O O O O O O O O O O Hf Hf O Hf Hf O O O O O O O O O O O O O Hf O Hf O Hf O O O Hf O O O O Hf O O O O O Hf O Hf O Hf Hf Hf Hf Hf Hf Hf Hf O O O Hf Hf O O Hf O O O Hf O Hf O O O Ba Ba Ba O La O La O Ba O O O Ba Ba", "tags": "10111101010011110011001101001001100010001001010101010111000000010100100111211111222121211122212122222212121112221111221211211111212212222222111211111111111111111", "positions_angstrom": [[0.411, 0.396, 15.969], [8.316, 8.392, 5.652], [4.836, 5.103, 12.556], [1.644, 1.369, 13.908], [3.254, 1.626, 14.098], [10.141, 2.859, 12.216], [6.318, 6.711, 5.474], [4.827, 1.999, 11.654], [1.421, 1.264, 5.728], [5.834, 8.884, 10.328], [6.534, 1.057, 6.152], [5.37, 5.598, 6.165], [3.613, 9.993, 10.26], [4.13, 5.48, 10.042], [7.131, 8.683, 11.295], [1.102, 1.907, 10.124], [9.181, 1.003, 5.794], [1.27, 0.757, 9.024], [7.047, 9.683, 12.52], [9.193, 1.004, 10.725], [0.269, 9.429, 5.928], [5.67, 9.144, 5.96], [7.391, 7.2, 11.917], [3.187, 7.634, 8.917], [2.613, 5.385, 7.768], [2.28, 4.924, 12.081], [7.86, 4.992, 8.33], [8.038, 2.604, 7.51], [3.684, 4.706, 11.399], [3.978, 0.631, 5.928], [2.709, 4.539, 6.384], [9.119, 5.979, 10.455], [2.617, 8.719, 9.999], [3.137, 3.019, 6.682], [5.168, 0.045, 8.226], [8.206, 8.943, 8.552], [1.292, 9.673, 9.589], [0.126, 0.5, 6.311], [1.202, 4.577, 5.792], [2.591, 0.856, 8.098], [3.864, 1.146, 12.609], [9.595, 8.329, 7.974], [6.825, 8.054, 6.235], [5.981, 2.68, 12.627], [2.78, 1.459, 6.597], [5.627, 1.057, 10.614], [8.992, 4.563, 5.99], [8.459, 5.952, 11.972], [10.44, 6.802, 6.0], [6.064, 4.434, 14.664], [10.389, 5.257, 6.473], [0.78, 0.051, 14.406], [3.793, 6.082, 8.609], [9.652, 6.1, 13.023], [9.472, 3.502, 9.804], [6.162, 4.265, 13.077], [3.939, 5.173, 5.496], [8.042, 10.459, 7.987], [7.034, 8.044, 7.864], [0.086, 0.824, 7.923], [4.993, 6.322, 7.566], [9.786, 8.22, 6.358], [7.77, 4.099, 6.98], [8.321, 8.862, 10.164], [9.235, 4.966, 9.199], [5.108, 10.245, 9.791], [6.305, 4.276, 6.322], [5.329, 0.082, 6.603], [10.101, 2.312, 10.693], [7.97, 1.132, 6.875], [10.423, 5.112, 8.107], [2.374, 8.056, 11.421], [0.517, 5.534, 18.036], [10.094, 4.22, 20.33], [5.918, 7.203, 24.306], [10.07, 7.147, 20.647], [4.58, 3.501, 20.74], [5.298, 9.007, 18.508], [4.651, 10.587, 20.631], [2.289, 2.253, 17.681], [8.68, 1.952, 22.543], [1.96, 8.948, 23.932], [4.547, 0.2, 22.833], [5.306, 2.636, 18.506], [9.794, 3.702, 22.833], [4.751, 4.472, 18.978], [5.958, 5.446, 22.35], [7.48, 3.05, 20.268], [2.643, 4.721, 19.229], [6.521, 5.439, 18.827], [8.36, 7.198, 24.358], [3.108, 0.199, 24.356], [3.431, 5.45, 22.544], [7.898, 8.525, 19.066], [0.667, 7.201, 24.304], [2.021, 7.578, 19.742], [5.918, 3.699, 24.308], [0.71, 8.948, 22.347], [3.108, 3.699, 24.36], [1.96, 5.449, 23.932], [8.359, 0.199, 24.356], [7.212, 8.948, 23.933], [10.462, 9.27, 18.295], [1.96, 1.947, 23.932], [1.98, 10.356, 19.794], [0.708, 5.45, 22.346], [1.591, 9.164, 14.272], [0.475, 8.93, 20.244], [4.708, 7.64, 20.596], [3.431, 1.951, 22.544], [8.682, 8.949, 22.543], [8.68, 5.45, 22.542], [1.849, 4.206, 17.163], [10.259, 1.409, 18.363], [8.367, 2.286, 14.85], [2.095, 5.408, 15.461], [8.359, 3.701, 24.36], [5.958, 1.941, 22.35], [3.516, 8.997, 19.464], [0.708, 1.94, 22.348], [1.469, 0.417, 17.733], [4.095, 4.638, 16.98], [7.211, 1.948, 23.934], [4.096, 5.181, 15.044], [6.344, 8.947, 20.224], [0.949, 5.751, 19.996], [9.382, 2.144, 16.52], [8.303, 4.397, 19.276], [4.545, 3.7, 22.836], [5.9, 1.853, 20.267], [3.108, 7.199, 24.358], [5.959, 8.947, 22.35], [3.422, 3.217, 14.342], [9.797, 0.2, 22.831], [7.211, 5.449, 23.934], [3.431, 8.949, 22.543], [0.668, 3.701, 24.302], [4.546, 7.201, 22.833], [5.918, 0.2, 24.306], [0.667, 0.2, 24.304], [7.169, 0.321, 20.014], [8.781, 10.448, 18.807], [2.759, 9.359, 17.566], [9.796, 7.2, 22.831], [8.008, 0.643, 17.124], [7.522, 4.662, 12.309], [4.006, 0.648, 15.095], [10.503, 8.517, 11.9], [6.503, 7.466, 16.992], [5.935, 2.025, 16.145], [8.437, 3.57, 17.556], [0.726, 4.181, 13.676], [4.011, 3.17, 10.949], [8.226, 1.252, 12.802], [9.935, 10.403, 13.558], [4.039, 8.893, 13.359], [9.788, 10.477, 20.695], [4.598, 7.031, 15.14], [0.428, 3.398, 15.988], [1.203, 7.714, 16.445], [1.992, 2.373, 20.327]]}, "run_times": ["melt and quench of 2 cells with the learned potential PET-MAD, 64 runs (161 atoms): 2,527 to 5,559 s each on 4 vCPUs (AMD EPYC, Intel Xeon).", "r²SCAN relaxation, 128 runs (161 atoms): 138 to 1,475 s each on 16 vCPUs (AMD EPYC, Intel Xeon).", "HSE06 single point, 4 runs (161 atoms): 414 to 770 s each on 16 vCPUs (AMD EPYC, Intel Xeon)."]}